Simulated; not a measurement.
{"formula": "MgGaF5", "space_group": "C222_1", "property": "point defect", "of": {"defect": "Si on Ga's site"}, "method": {"name": "HSE06 supercell at one k-point, with the atoms held where r²SCAN left them after a search in PBEsol, and corrected for its size", "program": "VASP 6.6.1, with our DFT code for the band gap and the permittivities, and pydefect 0.10.1 for the correction"}, "notes": ["Charges from +1 to −1 were calculated, in a supercell of 84 atoms whose images lie 10.0 Å apart. There, at one mean-value k-point, away from Γ, VASP relaxed eleven defect structures with PBEsol, and then, with r²SCAN, the best at each charge that the defect held. A relaxation stops, often at its first step in the second functional, once it is predicted to gain under 4 meV more in the first or 8 meV in the second, and that gain is counted. One that runs out of steps may have up to 50 meV left. The size correction (after Kumagai and Oba) uses a static permittivity of 5.5 to 6.5 by axis.", "Only the nearest neighbours are listed, so longer bonds may be left out.", "The remaining notes are on the crystal's structure and ground state.", "The gap of a halide in r²SCAN is typically 25 to 35% too narrow, by our tests."], "caution": "Some of these results are doubtful; see the notes after them.", "structure": {"cell": {"a": 4.744, "b": 14.141, "c": 4.575}, "sites": [["Mg", "4b", 0, 0.1887, 0.25], ["Ga", "4b", 0, 0.4083, 0.25], ["F", "4a", 0.6626, 0, 0], ["F", "8c", 0.1716, 0.3026, 0.0338], ["F", "8c", 0.1953, 0.1018, 0.9973]], "relaxed_in": "r²SCAN", "starting_structure": "a calculated one, made by putting other elements into a structure from the Materials Project or the Crystallography Open Database and relaxing it with the learned potential PET-OMat"}, "values": {"host_band_gap_eV": 8.34, "stable_charges": [1, 0], "further_charges_may_be_stable": true, "transition_levels": [{"charges": "+1/0", "above_valence_band_eV": null, "below_conduction_band_eV": null}]}, "ground_state": {"method": "r²SCAN", "program": "our DFT code", "energy_above_hull_meV_per_atom": 17, "magnetic_order": "none"}, "notes_on_the_results": {"notes": ["VASP then ran HSE06 on two of the defect's structures and on the perfect cell, with the atoms held. Those are the states that were stable in r²SCAN or might become so, and the hybrid hasn't tested any other charge. The valence-band top is the perfect cell's highest level, moved by r²SCAN's step from its k-point to the true top, and the gap of 8.3 eV is HSE06's by our DFT code.", "As the Fermi level rises through the gap, the defect's charge goes from +1 to 0. (+1/0) isn't settled: at a charge of 0, the study in r²SCAN, with self-interaction taken out, traps its electron, and the hybrid binds it less than that study does, and by under 0.6 eV if at all, on a structure from that study. It isn't known whether the defect can turn negative.", "Counting from the valence-band top, the study from r²SCAN's energies, in the same gap, has (+1/0) at 6.52 eV. That study's energy at a charge of 0 isn't plain r²SCAN's, whose self-interaction tends to spread a carrier. The trapped electron's energy is taken from its orbital, as calculated in the same structure without that carrier.", "At a charge of +1, it has 6 F at 1.68 to 1.77 Å, where Ga had 6 F at 1.84 to 1.97 Å.", "With self-interaction taken out, the study in r²SCAN traps an electron 1.81 eV from the conduction-band bottom, at a charge of 0. Methods can differ by half an eV or more on such a carrier, even on one structure.", "These further numbers aren't settled. A state at a charge of 0 isn't counted, since a carrier is bound less than in r²SCAN with its self-interaction taken out. If it is counted, then by HSE06's own states, at +1 and 0, (+1/0) lies 0.54 eV below the conduction-band bottom.", "No starting structure put a second electron into the first one's distortion, so a state with two may lie lower than any here, which would deepen its level or add one.", "HSE06 often makes so wide a gap too narrow, by a few tenths of an eV or, in the widest, by over 2 eV, so levels may lie further from one edge or both than is given, and one just inside the true gap may be missed."], "on_the_method": {"known_error": "Twenty donors' levels were 0.13 eV from measured ones on average, but the eight deeper than 0.1 eV were 0.3 off and the worst 1.2."}}, "run_times": {"this_property": ["Our DFT code, r²SCAN single point (14 atoms, 75 k-points): 11 s on 4 vCPUs (Intel Xeon).", "Our DFT code, HSE06 single point (14 atoms, 36 k-points): 16 s on 16 vCPUs (AMD EPYC).", "Our DFT code, r²SCAN single point with band energies (14 atoms, 144 k-points, bands at 4 k-points): 12 s on 4 vCPUs (AMD EPYC).", "Our DFT code, r²SCAN DFPT Γ-point phonons, permittivity and Born charges with their ground state (14 atoms, 75 k-points, further k-points of its own for the field's response): 27 s on 16 vCPUs (AMD EPYC).", "pydefect, finite-size charge corrections, 15 runs: 2 to 3 s each on 4 vCPUs (AMD EPYC), summing to 38 s.", "Its runs, timed or not, include those on the perfect crystal, and the semilocal search for the defect's structures."]}}